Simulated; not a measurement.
{"formula": "HfRuRhSn", "space_group": "I-4m2", "property": "magnetic ground state among collinear orders", "method": {"name": "r²SCAN", "program": "dft", "known_error": "On metals with no moment on V to Ni or in an f shell in our tests, it told rightly whether a magnet has a net moment or is an antiferromagnet in 4 of 7, gave moments to 7 of 18 that have no magnetic order, and made weak magnets' moments several times too large. Its competing phases and elements may have used any of our builds. Put on one zero, their energies agreed within 0.13 meV per atom in nine of ten, but about one magnetic run in fifty ended in another state."}, "notes": ["The values leave out spin–orbit coupling."], "values": {"magnetic_order": "none", "kind_of_order_is_decided_in_this_method": true, "net_moment_μB_per_formula_unit": 0.0}, "structure": {"cell": {"a": 4.358, "c": 6.99}, "sites": [["Hf", "2a", 0, 0, 0], ["Ru", "2c", 0, 0.5, 0.25], ["Rh", "2d", 0, 0.5, 0.75], ["Sn", "2b", 0, 0, 0.5]], "relaxed_in": "r²SCAN", "starting_structure": "a calculated one from the Alexandria database"}, "ground_state": {"method": "r²SCAN", "program": "dft", "energy_above_hull_meV_per_atom": 40}, "notes_on_the_results": {"notes": ["The crystal's relaxation began in space group F-43m with 4 atoms in the primitive cell, and didn't keep that symmetry.", "No lower state came from starting with parallel or opposed spins."]}}